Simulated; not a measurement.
{"formula": "TiO2", "space_group": "P2_1/c", "property": "shifts of the vibrations at Γ with pressure", "method": {"name": "harmonic modes at Γ, from force constants by perturbation theory in r²SCAN, in cells with 2% less and more volume, with the shape and atoms relaxed", "program": "The DFT code, with our own scripts for the modes and their slopes", "known_error": "In our tests on 14 insulators without moments, half of 62 measured slopes, all under 10 cm⁻¹ per GPa, were met within 0.4, and nine in ten within 1.1."}, "notes": ["A Grüneisen parameter is −d ln ν/d ln V, and a slope is that times the frequency over the bulk modulus, both at zero pressure and 0 K.", "In our tests, two codes' Grüneisen parameters differed by up to 0.15 for lines above 170 cm⁻¹, and mostly by up to 0.4 for those from 90 to 150, and none under 90 was compared. For a line near 90 cm⁻¹ that pressure softens fast, they were −5.9 and −4.4.", "Polar modes are taken at their transverse frequencies.", "The cell's angles change too, so the axes' changes needn't add up to the volume's.", "The remaining notes are on the crystal's structure and ground state.", "The gap in r²SCAN is typically 20 to 30% too narrow, by our tests."], "structure": {"cell": {"a": 4.804, "b": 4.866, "c": 5.04, "beta": 99.87}, "sites": [["Ti", "4e", 0.223, 0.0545, 0.2855], ["O", "4e", 0.0537, 0.742, 0.5366], ["O", "4e", 0.4365, 0.1777, 0.6477]], "relaxed_in": "r²SCAN", "starting_structure": "a calculated one from the Materials Project"}, "values": {"highest_mode_slope_cm-1_per_GPa": 3.6, "highest_mode_gruneisen_parameter": 0.79, "least_gruneisen_parameter_of_modes_from_50_cm-1": null, "modes": [{"frequency_cm-1": 133, "symmetry": "Ag", "allowed_in": "Raman", "gruneisen_parameter": null, "slope_cm-1_per_GPa": null, "kinetic_energy_and_motion": "O 90%"}, {"frequency_cm-1": 184, "symmetry": "Bg", "allowed_in": "Raman", "gruneisen_parameter": 3.32, "slope_cm-1_per_GPa": 3.4, "kinetic_energy_and_motion": "Ti 97%"}, {"frequency_cm-1": 219, "symmetry": "Ag", "allowed_in": "Raman", "gruneisen_parameter": 2.7, "slope_cm-1_per_GPa": 3.4, "kinetic_energy_and_motion": "Ti 65%, O 35%"}, {"frequency_cm-1": 220, "symmetry": "Bu", "allowed_in": "infrared", "gruneisen_parameter": null, "slope_cm-1_per_GPa": null, "kinetic_energy_and_motion": "O 93%"}, {"frequency_cm-1": 225, "symmetry": "Au", "allowed_in": "infrared", "gruneisen_parameter": 1.82, "slope_cm-1_per_GPa": 2.3, "kinetic_energy_and_motion": "Ti 98%"}, {"frequency_cm-1": 239, "symmetry": "Ag", "allowed_in": "Raman", "gruneisen_parameter": 0.39, "slope_cm-1_per_GPa": 0.5, "kinetic_energy_and_motion": "Ti 80%, O 20%"}, {"frequency_cm-1": 288, "symmetry": "Au", "allowed_in": "infrared", "gruneisen_parameter": 0.88, "slope_cm-1_per_GPa": 1.4, "kinetic_energy_and_motion": "O 92%"}, {"frequency_cm-1": 293, "symmetry": "Bu", "allowed_in": "infrared", "gruneisen_parameter": 3.59, "slope_cm-1_per_GPa": 5.9, "kinetic_energy_and_motion": "O 89%"}, {"frequency_cm-1": 298, "symmetry": "Ag", "allowed_in": "Raman", "gruneisen_parameter": 2.33, "slope_cm-1_per_GPa": 3.9, "kinetic_energy_and_motion": "O 51%, Ti 49%"}, {"frequency_cm-1": 299, "symmetry": "Au", "allowed_in": "infrared", "gruneisen_parameter": 3.67, "slope_cm-1_per_GPa": 6.2, "kinetic_energy_and_motion": "O 50%, Ti 50%; stretches Ti–O"}, {"frequency_cm-1": 310, "symmetry": "Bg", "allowed_in": "Raman", "gruneisen_parameter": 0.69, "slope_cm-1_per_GPa": 1.2, "kinetic_energy_and_motion": "Ti 94%"}, {"frequency_cm-1": 334, "symmetry": "Ag", "allowed_in": "Raman", "gruneisen_parameter": 2.6, "slope_cm-1_per_GPa": 4.9, "kinetic_energy_and_motion": "O 86%"}, {"frequency_cm-1": 343, "symmetry": "Bu", "allowed_in": "infrared", "gruneisen_parameter": null, "slope_cm-1_per_GPa": null, "kinetic_energy_and_motion": "O 71%, Ti 29%; stretches Ti–O"}, {"frequency_cm-1": 368, "symmetry": "Bg", "allowed_in": "Raman", "gruneisen_parameter": 1.01, "slope_cm-1_per_GPa": 2.1, "kinetic_energy_and_motion": "O 96%"}, {"frequency_cm-1": 385, "symmetry": "Au", "allowed_in": "infrared", "gruneisen_parameter": 1.13, "slope_cm-1_per_GPa": 2.5, "kinetic_energy_and_motion": "Ti 59%, O 41%"}, {"frequency_cm-1": 392, "symmetry": "Bu", "allowed_in": "infrared", "gruneisen_parameter": 1.83, "slope_cm-1_per_GPa": 4.1, "kinetic_energy_and_motion": "O 58%, Ti 42%; stretches Ti–O"}, {"frequency_cm-1": 398, "symmetry": "Bg", "allowed_in": "Raman", "gruneisen_parameter": 1.79, "slope_cm-1_per_GPa": 4.0, "kinetic_energy_and_motion": "O 69%, Ti 31%"}, {"frequency_cm-1": 425, "symmetry": "Au", "allowed_in": "infrared", "gruneisen_parameter": null, "slope_cm-1_per_GPa": null, "kinetic_energy_and_motion": "O 79%, Ti 21%; stretches Ti–O"}, {"frequency_cm-1": 440, "symmetry": "Bg", "allowed_in": "Raman", "gruneisen_parameter": 1.64, "slope_cm-1_per_GPa": 4.1, "kinetic_energy_and_motion": "Ti 59%, O 41%"}, {"frequency_cm-1": 480, "symmetry": "Ag", "allowed_in": "Raman", "gruneisen_parameter": 0.29, "slope_cm-1_per_GPa": 0.8, "kinetic_energy_and_motion": "O 62%, Ti 38%"}, {"frequency_cm-1": 498, "symmetry": "Bu", "allowed_in": "infrared", "gruneisen_parameter": 1.76, "slope_cm-1_per_GPa": 5.0, "kinetic_energy_and_motion": "O 91%; stretches Ti–O"}, {"frequency_cm-1": 502, "symmetry": "Ag", "allowed_in": "Raman", "gruneisen_parameter": 0.65, "slope_cm-1_per_GPa": 1.9, "kinetic_energy_and_motion": "O 67%, Ti 33%"}, {"frequency_cm-1": 520, "symmetry": "Au", "allowed_in": "infrared", "gruneisen_parameter": 0.28, "slope_cm-1_per_GPa": 0.8, "kinetic_energy_and_motion": "O 99%"}, {"frequency_cm-1": 527, "symmetry": "Bu", "allowed_in": "infrared", "gruneisen_parameter": 0.6, "slope_cm-1_per_GPa": 1.8, "kinetic_energy_and_motion": "Ti 81%, O 19%"}, {"frequency_cm-1": 528, "symmetry": "Bg", "allowed_in": "Raman", "gruneisen_parameter": 0.75, "slope_cm-1_per_GPa": 2.2, "kinetic_energy_and_motion": "O 100%"}, {"frequency_cm-1": 586, "symmetry": "Bg", "allowed_in": "Raman", "gruneisen_parameter": null, "slope_cm-1_per_GPa": null, "kinetic_energy_and_motion": "O 88%"}, {"frequency_cm-1": 587, "symmetry": "Ag", "allowed_in": "Raman", "gruneisen_parameter": 0.79, "slope_cm-1_per_GPa": 2.6, "kinetic_energy_and_motion": "O 96%; stretches Ti–O"}, {"frequency_cm-1": 597, "symmetry": "Au", "allowed_in": "infrared", "gruneisen_parameter": 0.97, "slope_cm-1_per_GPa": 3.3, "kinetic_energy_and_motion": "O 97%; stretches Ti–O"}, {"frequency_cm-1": 645, "symmetry": "Bg", "allowed_in": "Raman", "gruneisen_parameter": 0.83, "slope_cm-1_per_GPa": 3.0, "kinetic_energy_and_motion": "O 100%; stretches Ti–O"}, {"frequency_cm-1": 661, "symmetry": "Au", "allowed_in": "infrared", "gruneisen_parameter": 1.31, "slope_cm-1_per_GPa": 4.9, "kinetic_energy_and_motion": "O 99%; stretches Ti–O"}, {"frequency_cm-1": 680, "symmetry": "Ag", "allowed_in": "Raman", "gruneisen_parameter": 0.59, "slope_cm-1_per_GPa": 2.3, "kinetic_energy_and_motion": "O 91%; stretches Ti–O"}, {"frequency_cm-1": 742, "symmetry": "Bu", "allowed_in": "infrared", "gruneisen_parameter": 0.83, "slope_cm-1_per_GPa": 3.5, "kinetic_energy_and_motion": "O 99%; stretches Ti–O"}, {"frequency_cm-1": 795, "symmetry": "Bg", "allowed_in": "Raman", "gruneisen_parameter": 0.79, "slope_cm-1_per_GPa": 3.6, "kinetic_energy_and_motion": "O 97%; stretches Ti–O"}], "bulk_modulus_GPa": 177, "percent_change_of_axes_for_1_percent_of_volume": {"a": 0.38, "b": 0.16, "c": 0.49}}, "measured": ["Measured: bulk modulus 304 GPa (powder, X-ray diffraction at 15-42 GPa).", "Measured: bulk modulus 290 GPa (powder, high-pressure X-ray diffraction)."], "ground_state": {"method": "r²SCAN", "program": "dft", "energy_above_hull_meV_per_atom": 41, "magnetic_order": "none"}, "notes_on_the_results": {"notes": ["The lines at 133, 220, 343, 425 and 586 cm⁻¹ move too unevenly on the two sides to have a single slope. Squeezing and stretching give Grüneisen parameters of 1.19 and −0.67 at 133 cm⁻¹; 3.22 and 1.80 at 220 cm⁻¹; 0.23 and −0.27 at 343 cm⁻¹; 0.31 and −0.28 at 425 cm⁻¹; 0.71 and 0.34 at 586 cm⁻¹. Any other figure for such a line is the mean of the two sides', and counts as no value.", "A separate calculation of its harmonic spectrum, by frozen waves, found no imaginary mode at its own wavevectors.", "The remaining notes are on the crystal's structure and ground state.", "The crystal lies 41 meV per atom above another structure of this formula, a measured one (COD 7206075) in space group I4_1/amd.", "Another structure of this formula, a measured one (COD 9001681) in space group P4_2/mnm, lies 27 meV per atom below the crystal."]}, "run_times": {"this_property": ["r²SCAN relaxation in a fixed cell, 9 runs (12 atoms, 320 k-points): from 7 s (1 step) to 15 s (5 steps) on 16 vCPUs (AMD EPYC), summing to 1.9 min.", "r²SCAN DFPT Γ-point phonons with their ground state, 3 runs (12 atoms, 126 k-points): 18 to 20 s each on 16 vCPUs (AMD EPYC), summing to 58 s.", "Together these used 46 vCPU-minutes."]}}